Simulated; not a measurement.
{"formula": "SnO", "space_group": "Pmn2_1", "property": "Seebeck coefficient against doping and temperature", "of": {"carriers": "holes"}, "method": {"name": "Boltzmann equation at a constant relaxation time, on HSE06's bands with spin–orbit coupling, as our own script fitted them to its levels and r²SCAN's", "program": "The DFT code and BoltzTraP2 26.3.1"}, "notes": ["BoltzTraP2 interpolated the bands from 534 k-points that symmetry leaves distinct, and misses further points near the edges by about 1 meV.", "Each mass is that of one parabolic band with as many holes and the same conductivity or Seebeck coefficient.", "The values without an axis are for grains of all orientations side by side.", "While one sign of carrier conducts, the coefficient depends on how the relaxation time changes with energy, and not on its length. The second set of values has scattering in proportion to the density of states, which in doped crystals missed measurements by more, nearly always falling short, and sometimes had the wrong sign.", "Doping only moves the Fermi level in the static crystal's bands, which is crude at 10²¹ per cm³. Phonon drag and polarons are left out, and whether the crystal can be so doped or so heated isn't calculated.", "The remaining notes are on the crystal's structure and ground state.", "A real form can lie above another if it is made at high pressure or temperature. DFT can also misrank two forms, as r²SCAN puts rutile above anatase, and hcp Co above bcc.", "The gap in r²SCAN+rVV10 is typically 20 to 30% too narrow, by our tests."], "caution": "Some of these results are doubtful; see the notes after them.", "values": {"net_doping_per_cm3": [1e+18, 1e+19, 1e+20, 1e+21], "seebeck_coefficient_microvolt_per_K": {"300 K": [547, 350, 160, 41], "600 K": [628, 430, 236, 82], "900 K": [682, 484, 288, 123]}, "seebeck_coefficient_with_scattering_by_density_of_states_microvolt_per_K": {"300 K": [514, 317, 132, 20], "600 K": [590, 392, 198, 43], "900 K": [634, 436, 240, 67]}, "seebeck_coefficient_by_axis_microvolt_per_K": {"a": {"300 K": [598, 400, 206, 67], "600 K": [693, 495, 298, 131], "900 K": [765, 567, 370, 196]}, "b": {"300 K": [546, 348, 159, 38], "600 K": [625, 427, 232, 76], "900 K": [675, 477, 281, 111]}, "c": {"300 K": [544, 347, 158, 38], "600 K": [624, 426, 231, 76], "900 K": [674, 476, 281, 113]}}, "conductivity_over_relaxation_time_1e18_per_ohm_m_s": {"300 K": [0.037, 0.37, 3.6, 31], "600 K": [0.035, 0.35, 3.4, 30], "900 K": [0.032, 0.32, 3.2, 29]}, "conductivity_over_relaxation_time_by_axis_1e18_per_ohm_m_s": {"a": {"300 K": [0.0039, 0.04, 0.46, 9.0], "600 K": [0.0058, 0.058, 0.63, 9.8], "900 K": [0.0077, 0.077, 0.81, 11]}, "b": {"300 K": [0.067, 0.67, 6.5, 52], "600 K": [0.061, 0.61, 6.0, 50], "900 K": [0.056, 0.56, 5.5, 47]}, "c": {"300 K": [0.04, 0.4, 3.9, 31], "600 K": [0.037, 0.37, 3.6, 30], "900 K": [0.034, 0.33, 3.3, 28]}}, "fermi_level_below_the_valence_band_top_eV": {"300 K": [-0.1, -0.04, 0.03, 0.23], "600 K": [-0.26, -0.14, -0.01, 0.22], "900 K": [-0.43, -0.25, -0.07, 0.2]}, "conductivity_mass_in_electron_masses": {"300 K": [0.76, 0.76, 0.78, 0.92], "600 K": [0.82, 0.82, 0.83, 0.94], "900 K": [0.87, 0.87, 0.88, 0.97]}, "seebeck_mass_in_electron_masses": {"300 K": [1.5, 1.5, 1.4, 1.4], "600 K": [1.4, 1.4, 1.4, 1.4], "900 K": [1.4, 1.4, 1.4, 1.5]}, "highest_power_factor_over_relaxation_time_1e10_W_per_m_K2_s": {"300 K": 9.3, "600 K": 23, "900 K": 43}, "doping_at_that_power_factor_per_cm3": {"300 K": 1e+20, "600 K": 3e+20, "900 K": 1e+21}, "seebeck_coefficient_at_that_power_factor_microvolt_per_K": {"300 K": 152, "600 K": 145, "900 K": 123}, "gap_of_these_bands_eV": 2.0}, "structure": {"cell": {"a": 3.303, "b": 5.757, "c": 4.001}, "sites": [["Sn", "2a", 0, 0.2295, 0], ["O", "2a", 0, 0.8936, 0.2156]], "relaxed_in": "r²SCAN+rVV10", "starting_structure": "a calculated one from the Materials Project"}, "ground_state": {"method": "r²SCAN+rVV10", "program": "dft", "energy_above_hull_meV_per_atom": 130, "magnetic_order": "none"}, "notes_on_the_results": {"notes": ["The bands are r²SCAN's, corrected by a fit to HSE06's own levels at 72 k-points. Near the edges the fit misses a point that is left out of it by about 1 meV, on average.", "The bands have a gap of 2.00 eV, against a gap of 1.62 eV in r²SCAN with spin–orbit coupling.", "Within 0.3 eV of their top, the valence bands have maxima at Γ (one valley).", "The highest power factor is sought among the dopings of 10¹⁷ to 10²¹ per cm³ that give the coefficient the carriers' own sign, and leave the Fermi level within 0.5 eV of the gap. At 900 K it is still rising at one of those limits.", "The remaining notes are on the crystal's structure and ground state.", "Another structure of this formula, a measured one (COD 1100021) in space group P4/nmm, lies 91 meV per atom below the crystal."], "on_the_method": {"known_error": "In our only tests with gaps over 1 eV in r²SCAN, on three oxides and TiCoSb, whose gaps reach 2.2 eV, it fell short of all 14 measured coefficients, typically by a third."}}, "run_times": {"this_property": ["r²SCAN single point, 2 runs (4 atoms): 3 s (120 k-points) and 7 s (490 k-points) on 4 vCPUs (Intel Xeon 6975P-C).", "r²SCAN single point with band energies, 3 runs (4 atoms, 120 k-points): from 3 s (bands at 20 k-points) to 8 s (bands at 151 k-points) on 4 vCPUs, summing to 15 s.", "r²SCAN+SOC single point with band energies, 6 runs (4 atoms, 120 k-points): from 7 s (bands at 6 k-points) to 22 s (bands at 96 k-points) on 4 vCPUs, summing to 83 s.", "r²SCAN+SOC single point with band energies, 2 runs (4 atoms, 120 k-points): 14 s (bands at 227 k-points) and 18 s (bands at 196 k-points) on 16 vCPUs (AMD EPYC).", "Gaussian-process model of a hybrid's correction to the bands, 3 runs: 1 to 2 s each on 4 vCPUs (AMD EPYC), summing to 5 s.", "HSE06+SOC single point with band energies, 2 runs (4 atoms, 90 k-points, light settings): 45 s (bands at 20 k-points) and 50 s (bands at 28 k-points) on 16 vCPUs (AMD EPYC).", "BoltzTraP2, band interpolation and Boltzmann transport (4 atoms, 8 bands, 534 irreducible k-points): 35 s on 4 vCPUs (AMD EPYC).", "BoltzTraP2, band interpolation and search for valleys (4 atoms, 8 bands, 534 irreducible k-points): 30 s on 4 vCPUs (AMD EPYC).", "Together these used 46 vCPU-minutes."]}}